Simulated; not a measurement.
{"formula": "C13H12O5", "space_group": "P2_1", "property": "refractive index and optical absorption", "method": {"name": "r²SCAN+rVV10 by independent particles, moved to HSE06's gap, without excitons, local fields, phonons or spin–orbit coupling", "program": "dft", "known_error": "In our tests on three crystals of molecules or rare-gas atoms the refractive index was 6 to 9% too high, partly because their relaxed cells are denser than the measured ones."}, "notes": ["Local fields, which are strong in a molecule or a molecular ion, would lower the index most along its bonds, and can halve the birefringence, though they hardly changed a carbonate's.", "The onsets rest on HSE06's gap, which is too narrow in such crystals, and leave out excitons, which lower a real edge and so take back much of that error, or reverse it. In our two tests, that gap lay 0.3 and 0.4 eV above the measured edge of absorption.", "Coordinates of k are in the reciprocal axes of the conventional cell.", "The remaining notes are on the crystal's structure and ground state.", "In a crystal of molecules, the gap in r²SCAN+rVV10 was typically 35 to 45% narrower than by G₀W₀ in our tests."], "structure": {"cell": {"a": 6.799, "b": 7.984, "c": 10.517, "beta": 102.34}, "sites": [["C", "2a", 0.0229, 0.0048, 0.3151], ["C", "2a", 0.0715, 0.7804, 0.0265], ["C", "2a", 0.0934, 0.8634, 0.1441], ["C", "2a", 0.0771, 0.6024, 0.5955], ["C", "2a", 0.0681, 0.422, 0.8048], ["C", "2a", 0.1251, 0.2583, 0.0427], ["C", "2a", 0.1833, 0.0126, 0.7626], ["C", "2a", 0.2042, 0.7397, 0.6742], ["C", "2a", 0.2249, 0.9915, 0.326], ["C", "2a", 0.2127, 0.5, 0.5276], ["C", "2a", 0.2649, 0.3955, 0.875], ["C", "2a", 0.2901, 0.3141, 0.9939], ["C", "2a", 0.3768, 0.5086, 0.3524], ["H", "2a", 0.0374, 0.1634, 0.4789], ["H", "2a", 0.073, 0.0534, 0.8171], ["H", "2a", 0.2, 0.7356, 0.9905], ["H", "2a", 0.152, 0.1971, 0.1366], ["H", "2a", 0.3212, 0.9719, 0.8281], ["H", "2a", 0.2145, 0.1128, 0.6996], ["H", "2a", 0.2903, 0.4066, 0.2987], ["H", "2a", 0.3509, 0.0416, 0.3955], ["H", "2a", 0.3931, 0.4372, 0.8375], ["H", "2a", 0.4112, 0.6045, 0.2873], ["H", "2a", 0.4398, 0.2915, 0.0518], ["H", "2a", 0.4865, 0.9575, 0.5871], ["O", "2a", 0.0919, 0.8745, 0.682], ["O", "2a", 0.2725, 0.9045, 0.2249], ["O", "2a", 0.2579, 0.5914, 0.4316], ["O", "2a", 0.2731, 0.3596, 0.5557], ["O", "2a", 0.38, 0.724, 0.726]], "relaxed_in": "r²SCAN+rVV10", "starting_structure": "a measured one from the Crystallography Open Database"}, "values": {"refractive_index_at_long_wavelengths": 1.71, "electronic_permittivity": 2.92, "refractive_index_at_589_nm": 1.75, "refractive_index_at_589_nm_by_polarisation": {"along b": 1.65, "at 21° from c": 1.73, "at 33° from a": 1.85}, "birefringence_at_long_wavelengths": 0.17, "birefringence_at_589_nm": 0.201, "abbe_number": 25, "onset_of_direct_absorption_at_1_per_μm_eV": 4.64, "onset_above_band_gap_eV": 0.01, "onset_of_direct_absorption_at_10_per_μm_eV": 4.68, "direct_absorption_at_589_nm_per_μm": 0, "efficiency_of_an_ideal_solar_cell_0.5_μm_thick_by_direct_absorption_percent": 0.0}, "ground_state": {"method": "r²SCAN+rVV10", "program": "dft", "energy_above_hull_meV_per_atom": 240, "magnetic_order": "none"}, "notes_on_the_results": {"notes": ["Every transition is moved up by 0.79 eV, which makes the least direct gap 4.64 eV, as in HSE06. That is also its band gap, to within 0.02 eV.", "The transition across r²SCAN+rVV10's least direct gap, at the zone-boundary point k = (0.5, 0, 0), is weak: its Kane energy 2|p|²/m is 0.02 eV, as a mean over polarisations. The first transition at that point whose mean Kane energy is 1 eV or more lies 0.12 eV higher. But absorption is strong just above that gap, so the transition across the least direct gap doesn't describe the edge.", "Some polarisation reaches 1 per μm at 4.64 eV, and at 4.72 eV all of them do, a spread of 0.09 eV. The first polarisation lies at 37° from a and the last at 24° from c, 89° apart.", "Up to 12 eV, the mean ε₂, smoothed by 0.1 eV, has 6 peaks, of which the lowest in energy and the most prominent are 3.9 at 4.8 eV, 3.3 at 5.3 eV, 2.3 at 5.8 eV and 2.2 at 7.7 eV.", "The remaining notes are on the crystal's structure and ground state.", "Its volume ends 6% smaller than in the measured structure from which it began. The calculation leaves out thermal and zero-point expansion."]}, "run_times": {"this_property": ["HSE06 single point with band energies (60 atoms, 12 k-points, bands at 6 k-points): 25 s on 16 vCPUs (AMD EPYC).", "r²SCAN+rVV10 single point with independent-particle optics (60 atoms, 36 k-points, 233 bands, k·p interpolation between the k-points): 30 s on 16 vCPUs (AMD EPYC).", "r²SCAN+rVV10 single point with independent-particle optics (60 atoms, 36 k-points, 1 k-point for the optics, 89 empty bands): 27 s on 16 vCPUs (AMD EPYC).", "Together these used 22 vCPU-minutes."]}}